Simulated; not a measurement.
{"fragment": "CH3CH2CH2", "formula": "C3H7", "face": "C49-TiSi₂(021)", "about": "Part of a network of reactions for the thermal atomic layer deposition of TiSi2 on itself. The slab was cut from the crystal at rev-vdW-DF2's lattice (a = 3.537, b = 13.585, c = 3.572 Å), and is 8.6 Å thick, with its lowest 56% of atoms held and Si outermost. In rev-vdW-DF2 it had the lowest surface energy, by only 0.1%, of 34 endings of 9 low-index faces that aren't polar, each in its smallest cell, at chemical potentials midway between those of the film's equilibria with its two neighbouring solids. In rev-vdW-DF2's tests of this slab with Cl, CO and an adatom, a finer k-mesh than the energies' moved an energy of adsorption by up to 0.010 eV (0.7%), a wider cell (where the site was the same) by 0.01 eV (0.8%), and more held layers by 0.04 eV (3.3%), where the percentages are of those energies' mean size. By rev-vdW-DF2's static energies this ending would take up more Si even at the film's Si-poor limit, so a lone fragment here binds to a face that would probably be partly covered. The solid TiSi2 of a cycle's reactions is the usual form, against which this one's static energy is -0.015 eV an atom in rev-vdW-DF2. The film is taken to be this form of the crystal, though it may grow in another, or be amorphous.", "method": "Plane-wave PAW DFT. rev-vdW-DF2 made the structures and vibrations, from starts that learned potentials proposed, and r²SCAN+rVV10, optB88-vdW and RPBE are single points on those structures. optB88-vdW is close kin to rev-vdW-DF2, so their agreement shows little, and RPBE has no dispersion, so it binds large fragments too weakly. A star marks what is adsorbed. Each fragment is alone in its cell on a clean face, where a film that grows is crowded and rough. Energies are electronic, with no zero-point energy unless they say so. The slab is Ti30Si60, with its lowest 50 atoms held, in a cell of 1.36 nm² by 27.5 Å, with a dipole correction. Its k-mesh is 2×2 shifted for structures and 3×3 for energies, which are extrapolated from a Gaussian smearing of 0.2 eV. Each energy had a search for lower electronic states. rev-vdW-DF2's also tested for a magnet, and the other methods have spin only where it found one. Free molecules and solids were relaxed in rev-vdW-DF2 too, in cells and meshes of their own, and each method has one cutoff for them and the slab. Atoms count as bonded within 1.22 times the sum of their covalent radii plus 0.1 Å, and hollows of different stacking aren't told apart. Wavenumbers are with the slab held still, so by the reduced mass the stretch of a bond to one of its atoms is too low, by up to about half where that atom is much the lighter.", "search": "The learned potential PET-MAD relaxed 112 starts, which were made by docking it at random sites. It then tried 64 changes to the lowest. Another learned potential relaxed 144 more starts. DFT relaxed 5 of the proposed structures.", "known_errors": ["Against 9 binding energies of H, O and small molecules on Ru, Rh and Ir, derived from measurements, the mean absolute error was 0.33 eV (29% of the mean size) in rev-vdW-DF2, 0.49 (43%) in r²SCAN+rVV10, 0.33 (29%) in optB88-vdW and 0.29 (25%) in RPBE. In rev-vdW-DF2, all of them were too strong. RPBE's error is mostly that of NH₃ and two alkanes, which it binds too weakly or not at all. In rev-vdW-DF2, 7 differences between them of over 0.2 eV (0.61 on average) were 25% off, and 100% had the right sign. So rev-vdW-DF2 missed our pass mark (0.2 eV and 25%, with differences under 50% off and 85% right in sign). Trends between faces are barely tested. No measured case had a halogen, a precursor or a large ligand, or was on Mo or a compound.", "A random 75 early fragments were searched again, about three times as hard and from another seed. In rev-vdW-DF2 that found a state over 0.1 eV lower (3% of a mean formation energy) in 6 of them, by at most 0.8 eV. The larger ones among them had had about 50 to 65 starts on PET-MAD, where later ones have 112."], "formation_energy_eV": {"reaction": "3 CH4(g) → CH3CH2CH2* + 2.5 H2(g)", "rev-vdW-DF2": 0.94, "r²SCAN+rVV10": 1.05, "optB88-vdW": 0.93, "RPBE": 1.9, "range": "0.97 eV, 80% of their mean size (0.12 eV without RPBE)", "signs": "agree"}, "in_rev-vdW-DF2": {"bonded": "C to 1 Si; H to 1 Ti", "bonds_to_the_slab_Å": {"C1–Si(s)": [1.92], "H3–Ti(s)": [2.11]}, "own_bonds_Å": {"C1–C4": 1.53, "C4–C7": 1.53}, "bader_charge_e": -0.65, "bader_charges_e": {"C1": -0.68, "C4": 0.06, "C7": 0.03}, "work_function_eV": {"clean": 4.95, "with_it": 4.6}, "d_band_centre_of_the_bonded_atoms_when_clean_eV": 1.01, "largest_move_of_a_slab_atom_Å": 0.18, "structure_Å": "C1 0.00 0.00 1.18; H2 0.72 -0.75 1.55; H3 0.65 0.92 1.03; C4 -0.99 0.39 2.29; H5 -1.57 -0.50 2.58; H6 -1.72 1.12 1.90; C7 -0.28 0.97 3.51; H8 0.45 0.26 3.93; H9 -0.99 1.24 4.30; H10 0.27 1.89 3.24; Si(s) -0.78 -0.75 -0.40; Ti(s) 0.97 1.28 -1.03"}, "run_times": ["a search for a fragment's poses with the learned potential PET-MAD (100 atoms): 378 s on 16 vCPUs (AMD EPYC).", "relaxations with a learned potential, and not DFT (100 atoms): 20 s on one shared H100.", "rev-vdW-DF2 relaxation of a slab, 6 runs (90 to 100 atoms): 52 to 391 s each on 16 vCPUs (AMD EPYC, Intel Xeon).", "rev-vdW-DF2 single point on a slab, with a search for lower electronic states, 3 runs (90 to 100 atoms): 22 to 345 s each on 16 vCPUs (AMD EPYC).", "r²SCAN+rVV10 single point on a slab, with a search for lower electronic states, 2 runs (90 to 100 atoms): 124 to 161 s each on 16 vCPUs (AMD EPYC).", "optB88-vdW single point on a slab, with a search for lower electronic states, 2 runs (90 to 100 atoms): 68 to 83 s each on 16 vCPUs (AMD EPYC, Intel Xeon).", "RPBE single point on a slab, with a search for lower electronic states, 2 runs (90 to 100 atoms): 38 to 50 s each on 16 vCPUs (AMD EPYC).", "rev-vdW-DF2 force constants of an adsorbate by finite differences in the DFT code, 2 runs (100 atoms): 498 to 966 s each on 16 vCPUs (AMD EPYC, Intel Xeon)."]}